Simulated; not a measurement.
{"formula": "LaPtO3", "space_group": "Pbcm", "property": "magnetic ground state among collinear orders", "method": {"name": "r²SCAN", "program": "dft", "known_error": "On insulators without a U in our tests, it told rightly whether a magnet has a net moment or is an antiferromagnet in 124 of 135, missed measured ordered moments by 0.4 μB on average, and gave an order to 9 of 22 that really have none."}, "notes": ["The moments are spins alone, and a site's is that within a sphere whose radius is about 0.4 of its atom's shortest bond.", "A label such as O1 counts that element's sites, in the structure's order.", "The values with spin–orbit coupling rest on a further run, with no atom moved and the spins started along c. All the others leave it out.", "With spin–orbit coupling a gap in r²SCAN is usually too narrow, so it needn't be nearer the real one than the gap without."], "caution": "Some of these results are doubtful; see the notes after them.", "structure": {"cell": {"a": 4.054, "b": 13.081, "c": 5.648}, "sites": [["La", "4d", 0.2364, 0.0814, 0.25], ["Pt", "4d", 0.4326, 0.8314, 0.25], ["O", "4c", 0.36, 0.25, 0], ["O", "8e", 0.2441, 0.5791, 0.5085]], "relaxed_in": "r²SCAN", "starting_structure": "a calculated one from the Alexandria database"}, "values": {"magnetic_order": "antiferromagnetic", "kind_of_order_is_decided_in_this_method": true, "net_moment_μB_per_formula_unit": 0.0, "site_moments_μB": {"Pt": [0.4, -0.4], "O1": [0.21, -0.21], "O2": [0.09, -0.09]}, "with_spin_orbit": {"sizes_of_spin_moments_μB": {"Pt": 0.0, "O": 0.0}}, "without_it_on_the_same_k_points": {"sizes_of_spin_moments_μB": {"Pt": 0.4, "O": {"from": 0.09, "to": 0.21}}}, "list_of_orders": [{"order": "the ground state's order (spins opposed in none of the Pt–Pt pairs at 3.54 Å, none at 4.05 Å and all at 5.27 Å)", "energy_meV_per_magnetic_atom": -5.1}, {"order": "spins opposed in none of the Pt–Pt pairs at 3.54 Å, all at 4.05 Å and all at 5.27 Å", "energy_meV_per_magnetic_atom": -2.3}, {"order": "parallel spins", "energy_meV_per_magnetic_atom": 0}, {"order": "spins opposed in none of the Pt–Pt pairs at 3.54 Å, all at 4.05 Å and none at 5.27 Å", "energy_meV_per_magnetic_atom": 1.5}, {"order": "spins opposed in all of the Pt–Pt pairs at 3.54 Å, none at 4.05 Å and none at 5.27 Å (0.2 μB on Pt)", "energy_meV_per_magnetic_atom": 11.6}]}, "ground_state": {"method": "r²SCAN", "program": "dft", "energy_above_hull_meV_per_atom": 54}, "notes_on_the_results": {"notes": ["By their coarse meshes of k-points, the list's energies can be several meV off.", "Spins are parallel out to 4.05 Å, and opposed in all of the Pt–Pt pairs at 5.27 Å and in none at 5.38 Å. The spins form (010) layers 2.1 to 4.4 Å apart, two up and two down.", "This is the lowest state found from 17 collinear starts. The list's distances and energies, per Pt, are from rougher runs with fewer k-points, on the structure relaxed from parallel spins. With the full k-points, and relaxed only where that promised a gain, this state lies 5.3 meV per Pt below parallel spins. The list leaves out further states, from +4.3 up.", "Without a U, the gap in r²SCAN of a compound with moments on an open d shell can be several times too narrow.", "The moments vanish in a run with spin–orbit coupling, so the magnetic order that is given may exist only without it."]}}